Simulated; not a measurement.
{"formula": "SnSb3", "space_group": "Pmm2", "property": "Mössbauer parameters", "of": {"nucleus": "119Sn"}, "method": {"name": "r²SCAN+rVV10", "program": "dft", "known_error": "In our tests its isomer shifts missed 27 measured ones by 0.12 mm/s on average, and its splittings were typically a quarter off, and too large for tin(II)."}, "notes": ["The parameters are for atoms at rest. Velocities are for the γ ray of 23.87 keV. The splitting has the sign of eQVzz, for the excited level's tabulated quadrupole moment Q of −132 mb (Stone, IAEA, INDC(NDS)-0833, 2021).", "The isomer shift is against CaSnO₃ or SnO₂, from the density at the nucleus by a straight line that is fitted to the measured shifts of 27 sites. How well it ranks similar crystals hasn't been tested.", "Spin–orbit coupling is left out, which can move the gradients at and beside Sn and Sb. In our tests it moved some heavy elements' by next to nothing, and Bi's in Bi₂Se₃ by over half."], "values": {"sites": {"Sn": {"isomer_shift_mm_per_s": 2.53, "quadrupole_splitting_mm_per_s": -0.22, "Vzz_1e21_V_per_m2": 2.64, "asymmetry": 0.0, "Vzz_axis": "along b (towards a neighbouring Sb)"}}}, "structure": {"cell": {"a": 4.28, "b": 6.096, "c": 4.503}, "sites": [["Sn", "1a", 0, 0, 0], ["Sb", "1b", 0, 0.5, 0.0677], ["Sb", "1c", 0.5, 0, 0.5487], ["Sb", "1d", 0.5, 0.5, 0.5042]], "relaxed_in": "r²SCAN+rVV10", "starting_structure": "a calculated one from the Alexandria database"}, "ground_state": {"method": "r²SCAN+rVV10", "program": "dft", "energy_above_hull_meV_per_atom": 22, "magnetic_order": "none"}, "notes_on_the_results": {"notes": ["By Löwdin's projections, Sn's valence shell holds 1.61 s and 2.37 p electrons, of which the p orbital along the axis of Vzz holds 0.78 electrons, and the two across it 0.80 each on average. These counts move charge from anions to cations, so they compare only between sites with like neighbours, and to about 0.03 electron. In our tests an imbalance of under 0.2 electron followed the gradient poorly. In a few test crystals an s electron was worth about +3.6 mm/s of shift, and a p electron −0.4.", "The remaining notes are on the crystal's structure and ground state.", "Another structure of this formula, one built by analogy with a form of SnP₃, in space group R-3m, lies 17 meV per atom below the crystal."]}, "run_times": {"this_property": ["r²SCAN+rVV10 single point with electric field gradients, 2 runs (4 atoms): 18 s (3,276 k-points) and 38 s (8,398 k-points) on 16 vCPUs (AMD EPYC).", "r²SCAN+rVV10 single point (4 atoms, 1,760 k-points): 12 s on 16 vCPUs (AMD EPYC).", "Together these used 18 vCPU-minutes."]}}